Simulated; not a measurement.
{"property": "binding of a point defect to a dislocation", "host": "GaAs", "host_structure": "zinc-blende", "dislocation": "perfect screw dislocation", "burgers_vector": "1/2⟨110⟩, 4.01 Å long", "line": "⟨110⟩", "form": "glide set, reconstructed with a double period, which in r²SCAN lies 0.04 eV/Å above the lowest form found", "defect": "Cr in place of Ga", "series": ["Substitutes for Ga, and its vacancy, at the perfect screw dislocation (glide set) in GaAs, by defect", "Cr in place of Ga at the dislocations of GaAs, by dislocation"], "definition": "The defect's energy in the perfect crystal less that at its best place found at the core, each over the same cell without it, so that a positive value means attraction. The defect is defined by the atoms added and removed, and may take any shape. The main value has the Fermi level at the middle of each method's own gap, and on each side the charge that HSE06 makes stable there, among those found. The cores' own bands keep their filling.", "cell": "A periodic cell of 576 atoms, 16.0 Å long along the line, has two straight dislocations of opposite sign. Each lies 20 Å from the nearest other, and the cell was strained to cancel its mean stress, except along the line. They were begun undissociated, and the cell is too small for widely split partials. One dislocation takes the defect.", "method": "Plane-wave PAW DFT in our DFT code, at 0 K, with no vibrations or spin–orbit coupling. Every run has a cutoff of 330 eV (the middle of its fade, and below the program's default for many elements), with our DFT code's larger frozen core for As, and Gaussian smearing of 0.01 eV. r²SCAN relaxed the structures, at its own lattice. The values in HSE06 and a dielectric-dependent r²SCAN hybrid (8.6% exact exchange, which is 1/ε∞ in r²SCAN) are single points on those. Each supercell's energy follows our DFT code's search for lower electronic states, magnetic ones included. The reference is a perfect supercell of 576 atoms with the same length along the line. Forces are under 0.02 eV/Å, at the k-point (¼, ¼, ¼). Charged cells have Kumagai and Oba's correction, with r²SCAN's static permittivity (a mean of 13.7), and the two cells are aligned by the potential at the atoms farthest from the cores. A charge counts only where our own test finds its carriers bound to the defect, and not spread through the cell or along a core. A carrier that only a hybrid's own relaxation would trap is missed.", "search": "At the core the learned potential PET-OMat made 63 relaxations, from unlike sites and from random leaps. At each charge of the main search another learned potential relaxed 43 starts. DFT relaxed 18 structures: the lowest of those and some sites picked for their strain or bonding, and at other charges its own lowest and some with a bond opened. The perfect crystal was searched likewise, with 5 in DFT.", "known_errors": "This kind of calculation missed its small check against measurements. In Si, r²SCAN binds neutral O 44% and neutral B 90% more strongly than measured, and neutral Au 53% more weakly, though measurements average over sites. A weaker check of sites, mostly against images of nitride alloys, passed with 9 of 10: in eight cases in GaN, AlN and diamond (four from one experiment) r²SCAN puts the solute on the observed side of the core, as its size alone would, and in GaN it picks the dislocation that gathers more Al, but not the one that gathers more Mg. Binding energies in other hosts, and the charge levels, are unchecked. In 15 repeats, a cell with 1.8 times the atoms changed r²SCAN's binding by 0.025 eV (3%) on average, and by up to 0.08 eV (20%) for a charged dopant in GaAs. In 5, a longer line changed it by 0.016 eV (1%) on average. In 29 random cases, two searches from different seeds, one twice as wide and neither with exchanges of atoms, gave main values within 0.05 eV in 25. For a vacancy and an interstitial in SiC they differed by 0.6 and 0.7 eV (19 and 66%). In 6 cases the energy at some charge differed by over 0.1 eV, so the other charges and the levels are less sure. On 67 bindings in 14 semiconductors, r²SCAN in VASP differed by 0.024 eV (2%) on average, and at most by 0.18 eV (43%), for Cu in InP. That leaves out five in which VASP ended in another spin state, and those in which it gave no value. In 58 tests of r²SCAN, PBEsol and RPBE on small cells, these settings gave forces within 0.5% of those at 600 eV with the default cores.", "charge": {"at_the_core": -1, "in_the_perfect_crystal": -1}, "binding_energy_eV": {"r²SCAN": 1.08, "HSE06": 1.15, "dielectric-dependent r²SCAN hybrid": 1.12}, "agreement": "All find attraction. They span 0.07 eV, or 6% of their mean size.", "by_charge": {"+2": {"r²SCAN at the core": "4 As at 2.50–2.57 Å, 3.0 μB, but not stable while the clean core is neutral, so the core itself may hold these carriers", "r²SCAN in the perfect crystal": "not calculated"}, "+1": {"r²SCAN at the core": "4 As at 2.50–2.58 Å, 4.0 μB", "r²SCAN in the perfect crystal": "4 As at 2.43 Å, 2.0 μB", "binding_eV": {"r²SCAN": 0.63, "HSE06": 1.33}}, "0": {"r²SCAN at the core": "4 As at 2.49–2.52 Å, 3.0 μB", "r²SCAN in the perfect crystal": "4 As at 2.44–2.46 Å, 3.0 μB", "binding_eV": {"r²SCAN": 0.81, "HSE06": 0.92}}, "−1": {"r²SCAN at the core": "4 As at 2.49–2.55 Å, 4.0 μB", "r²SCAN in the perfect crystal": "4 As at 2.46–2.48 Å, 4.0 μB", "binding_eV": {"r²SCAN": 1.08, "HSE06": 1.15}}, "−2": {"r²SCAN at the core": "leaves electrons in a band", "r²SCAN in the perfect crystal": "4 As at 2.47 Å, 5.0 μB, and metastable, as freeing carriers to a band gains 0.27 eV"}}, "charge_levels": {"about": "Transitions between the charges that count, in eV above the perfect crystal's valence edge, so with no shallow, hydrogen-like ones. HSE06 has only the charges that r²SCAN makes stable, or nearly so, in or near its gap, at the core or in the crystal. The core's are given only within the window in which the clean core stays neutral, as judged by the clean array's bands and by opening a bond to trap two carriers. Here it's narrowed by a deeper trap, which separate runs found by relaxing a guest's charged form without the guest.", "r²SCAN": {"crystal's_gap": 0.96, "in_the_perfect_crystal": {"+1/0": 0.17, "0/−1": 0.65}, "window": [0.14, 0.79], "at_the_core": {"0/−1": 0.38}, "binding_eV_with_the_Fermi_level_at_the_window's_ends": [0.78, 1.08]}, "HSE06": {"crystal's_gap": 1.36, "in_the_perfect_crystal": {"+1/0": 0.09, "0/−1": 0.62}, "window": [0.17, 1.1], "at_the_core": {"+1/−1": 0.44}, "binding_eV_with_the_Fermi_level_at_the_window's_ends": [1.25, 1.15]}}, "by_place": {"about": "r²SCAN's binding at each unlike place that it relaxed, with the charge 0 there and in the perfect crystal.", "columns": ["x from the core's middle (Å)", "y", "the clean site's volume (% over the crystal's)", "nearest atoms", "binding (eV)"], "rows": [[2.6, 0.6, 5.6, "4 As at 2.49–2.52 Å", 0.81], [0.4, -2.7, 5.7, "4 As at 2.49–2.52 Å", 0.79], [-3.0, -2.5, 2.4, "4 As at 2.42–2.59 Å", 0.7], [-3.0, -2.5, 2.5, "4 As at 2.43–2.59 Å", 0.67], [-4.3, 0.7, -3.1, "4 As at 2.43–2.47 Å", 0.45], [-1.2, 0.6, 5.5, "3 As + 1 Ga at 2.45–2.65 Å", 0.26], [9.8, -9.4, 0.2, "4 As at 2.45–2.46 Å", 0.04, "between the dislocations"]]}, "structures_in_r²SCAN": {"about": "Of the main states. Atoms are given in Å from the guest, with z along the line, and at the core y normal to {111}. The crystal's nearest neighbours are 2.45 Å apart. A Löwdin charge depends on its basis, and suits only a comparison of the two places.", "clean_core": {"period_ang": 8.02, "in_8.02_ang_of_line": {"rings_of_3_4_5_or_7_atoms": {"5": 4, "7": 8}, "atoms_without_their_four_usual_neighbours": {"As bonded to 1 As and 3 Ga": 2, "Ga bonded to 3 As and 1 Ga": 2}}, "shortest_and_longest_bonds_ang": {"Ga–As": [2.39, 2.62], "As–As": [2.59, 2.59], "Ga–Ga": [2.61, 2.61]}, "least_and_greatest_bond_angle_deg": [91, 127]}, "at_the_core": {"ang_from_the_core's_middle": 2.8, "clean_site's_Voronoi_volume_percent_over_the_crystal's": 5.6, "clean_site's_neighbours": {"As": 4}, "electron's_potential_energy_at_the_clean_site_over_the_far_atoms'_eV": -0.14, "nearest_atoms": "4 As at 2.49–2.55 Å", "ang_off_its_site": 0.07, "host_atoms_that_moved_over_0.3_bonds": 0, "Lowdin_charge_e": 0.83, "moment_added_to_the_cell_muB": 4.0, "guest's_Hirshfeld_moment_muB": 3.68, "charge_correction_eV": 0.05, "atoms": ["Cr 0.00 0.00 0.00", "As 1.19 -0.76 2.05", "As 1.30 -1.04 -1.87", "As -2.10 -0.90 -1.10", "As -0.18 2.35 0.95", "Ga -1.34 3.22 -0.96", "Ga 0.12 -0.09 -3.75", "Ga -3.76 0.13 0.40", "Ga 1.27 -3.21 1.73", "Ga 2.12 3.20 0.68", "As -0.11 2.34 -3.13", "Ga 3.51 -0.07 -1.79", "Ga -2.20 -3.31 -0.74", "Ga 3.49 -0.01 2.23", "Ga 0.17 -0.01 4.20", "Ga 1.32 -3.41 -2.31", "As -2.15 -0.98 -3.64", "As 3.36 2.38 -1.39", "As -1.06 -3.99 1.41"]}, "in_the_perfect_crystal": {"nearest_atoms": "4 As at 2.46–2.48 Å", "ang_off_its_site": 0.06, "host_atoms_that_moved_over_0.3_bonds": 0, "Lowdin_charge_e": 0.86, "moment_added_to_the_cell_muB": 4.0, "guest's_Hirshfeld_moment_muB": 3.57, "charge_correction_eV": 0.05, "atoms": ["Cr 0.00 0.00 0.00", "As 1.15 -0.86 -2.00", "As -2.31 -0.86 -0.12", "As 1.25 -0.86 1.95", "As 0.03 2.48 -0.05", "Ga -3.43 -0.04 1.90", "Ga 0.07 -0.04 3.93", "Ga -1.12 3.28 1.93", "Ga 3.45 -0.04 -2.03", "Ga 0.03 -0.04 -4.01", "Ga 2.31 3.28 -0.03", "Ga -1.13 3.28 -2.03", "Ga 1.21 -3.28 1.98", "Ga -2.32 -3.28 -0.06", "Ga 3.52 -0.04 2.00", "Ga -3.49 -0.04 -2.06", "Ga 1.18 -3.29 -2.05"]}}, "run_times": ["r²SCAN relaxation of the host alone in the dipole's cell, with a search for lower electronic states, in our DFT code (576 atoms): 50 s on one H100.", "a search of a defect's sites and shapes, with the learned potential PET-OMat, 2 runs (576 atoms): 139 to 223 s each on 16 vCPUs (AMD EPYC, Intel Xeon).", "r²SCAN relaxation of the defect in the dipole's cell, with a search for lower electronic states, in our DFT code, 18 runs (576 atoms): 87 to 216 s each on one H100.", "relaxations with a learned potential, and not DFT, 9 runs (576 atoms): 5 to 13 s each on one shared H100.", "r²SCAN relaxation of the host after the guest has left, in the dipole's cell, with a search for lower electronic states, in our DFT code, 2 runs (576 atoms): 69 s each on one H100.", "HSE06 single point of the defect in the dipole's cell, with a search for lower electronic states, in our DFT code, 4 runs (576 atoms): 291 to 469 s each on one H100.", "HSE06 single point of the host alone in the dipole's cell, with a search for lower electronic states, in our DFT code (576 atoms): 85 s on one H200.", "r²SCAN relaxation of carriers that the clean core traps, in the dipole's cell, with a search for lower electronic states, in our DFT code, 3 runs (576 atoms): 52 to 392 s each on one H200.", "HSE06 single point of carriers that the clean core traps, in the dipole's cell, with a search for lower electronic states, in our DFT code, 2 runs (576 atoms): 87 to 94 s each on one H200.", "r²SCAN relaxation of carriers that the clean core traps, in the dipole's cell, with a search for lower electronic states, in our DFT code (576 atoms): 57 s on one H100.", "dielectric-dependent r²SCAN hybrid single point of the defect in the dipole's cell, with a search for lower electronic states, in our DFT code (576 atoms): 378 s on one H100.", "dielectric-dependent r²SCAN hybrid single point of the host alone in the dipole's cell, with a search for lower electronic states, in our DFT code (576 atoms): 117 s on one H200.", "r²SCAN relaxation of the host alone in the perfect supercell, with a search for lower electronic states, in our DFT code (576 atoms): 41 s on one H100.", "r²SCAN relaxation of the defect in the perfect supercell, with a search for lower electronic states, in our DFT code, 5 runs (576 atoms): 138 to 181 s each on one H200.", "HSE06 single point of the defect in the perfect supercell, with a search for lower electronic states, in our DFT code, 3 runs (576 atoms): 120 to 516 s each on one H200.", "HSE06 single point of the host alone in the perfect supercell, with a search for lower electronic states, in our DFT code (576 atoms): 87 s on one H200.", "HSE06 single point of the defect in the perfect supercell, with a search for lower electronic states, in our DFT code (576 atoms): 365 s on one H100.", "dielectric-dependent r²SCAN hybrid single point of the defect in the perfect supercell, with a search for lower electronic states, in our DFT code (576 atoms): 450 s on one H200.", "dielectric-dependent r²SCAN hybrid single point of the host alone in the perfect supercell, with a search for lower electronic states, in our DFT code (576 atoms): 114 s on one H200."]}